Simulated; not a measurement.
{"formula": "Sr2ZnInO5", "space_group": "Cmc2_1", "property": "refractive index and optical absorption", "method": {"name": "r²SCAN by independent particles, moved to HSE06's gap, without excitons, local fields, phonons or spin–orbit coupling", "program": "dft", "known_error": "We have no test on magnets, and in our tests on 54 other crystals with direct gaps over 1.2 eV, it missed the refractive index measured below the gap by 3% on average."}, "notes": ["Spin–orbit coupling, which is left out, may change the gap and this spectrum.", "The onsets share the error of HSE06's gap. We have no test on such magnets, and in our tests on 44 magnetic insulators of 3d metals HSE06 missed the measured gap by 0.7 eV on average.", "Coordinates of k are in the reciprocal axes of the conventional cell.", "The remaining notes are on the crystal's structure and ground state.", "Where the moments lie on non-metals, the gap in r²SCAN can be far narrower than a hybrid functional's.", "r²SCAN can choose the wrong magnetic order, or give one to a crystal that really has none."], "caution": "Some of these results are doubtful; see the notes after them.", "values": {"refractive_index_at_long_wavelengths": 2.17, "electronic_permittivity": 4.72, "refractive_index_at_589_nm": 2.46, "refractive_index_at_589_nm_by_polarisation": {"along a": 2.15, "along b": 2.94, "along c": 2.29}, "birefringence_at_long_wavelengths": 0.456, "birefringence_at_589_nm": 0.791, "abbe_number": null, "onset_of_direct_absorption_at_1_per_μm_eV": 1.7, "onset_above_band_gap_eV": 0.01, "onset_of_direct_absorption_at_10_per_μm_eV": 1.91, "direct_absorption_at_589_nm_per_μm": 14, "efficiency_of_an_ideal_solar_cell_0.5_μm_thick_by_direct_absorption_percent": 28.6}, "structure": {"cell": {"a": 3.423, "b": 13.757, "c": 10.379}, "sites": [["Sr", "4a", 0, 0.1191, 0], ["Sr", "4a", 0, 0.1303, 0.3854], ["Zn", "4a", 0, 0.4903, 0.2047], ["In", "4a", 0, 0.2006, 0.6751], ["O", "4a", 0, 0.0445, 0.6332], ["O", "4a", 0, 0.295, 0.0377], ["O", "4a", 0, 0.3202, 0.3162], ["O", "4a", 0, 0.3569, 0.6946], ["O", "4a", 0, 0.4873, 0.3944]], "relaxed_in": "r²SCAN", "starting_structure": "a calculated one from the Alexandria database"}, "ground_state": {"method": "r²SCAN", "program": "dft", "energy_above_hull_meV_per_atom": 97, "magnetic_order": "ferromagnetic", "kind_of_order_is_decided_in_this_method": false}, "notes_on_the_results": {"notes": ["Every transition is moved up by 1.14 eV, which makes the least direct gap 1.70 eV, as in HSE06. That is also its band gap, to within 0.02 eV.", "The transition across r²SCAN's least direct gap, at a point near k = (0, 0.67, 0), is weak: its Kane energy 2|p|²/m is 0.16 eV, as a mean over polarisations (0.00 along a, 0.30 along b and 0.18 along c). No transition at that point up to 3.0 eV higher has a mean Kane energy of 1 eV.", "Some polarisation reaches 1 per μm at 1.70 eV, and at 1.82 eV all of them do, a spread of 0.12 eV. By axis, it is first reached at 1.82 eV along a, 1.70 eV along b and 1.70 eV along c.", "Up to 9 eV, the mean ε₂, smoothed by 0.1 eV, has peaks of 3.3 at 2.2 eV, 2.6 at 3.0 eV and 3.6 at 8.5 eV.", "Light of 589 nm lies above the direct gap, so the index there is the real part of a complex one, which we haven't tested and which can change fast with the wavelength. The mean index doesn't rise from 656 nm to 486, where it is 2.68 and 1.86, so it has no Abbe number.", "Sunlight (AM1.5G) offers 22.9 mA/cm² above the band gap of 1.69 eV, of which a film 500 nm thick on a mirror, with no reflection at its front, absorbs 22.4. With only the radiative loss of a perfect absorber with that gap, a film's efficiency would be 28.6%. That is as uncertain as the absorption near the edge.", "The shift exceeds the gap that it corrects, so the strength of the absorption near the edge is uncertain. Where that absorption is strong, the index is uncertain too, even at long wavelengths. In a magnet one shift for all transitions is crude, and those within an ion's own shell, which colour many such crystals, are missing.", "The remaining notes are on the crystal's structure and ground state.", "The magnetic order is undecided, since the lowest states are too close to rank with confidence.", "The gap depends on the order: in r²SCAN and on the same k-points, another state, with opposed spins and no net moment, has a gap that is 0.16 eV wider."]}, "run_times": {"this_property": ["HSE06 single point with band energies (18 atoms, 24 k-points, bands at 5 k-points, spin-polarised): 57 s on 16 vCPUs (AMD EPYC).", "r²SCAN single point with independent-particle optics (18 atoms, 180 k-points, 90-point k-mesh for the optics, 150 bands, k·p interpolation between the k-points, spin-polarised): 70 s on 16 vCPUs (AMD EPYC).", "r²SCAN single point with independent-particle optics (18 atoms, 180 k-points, 1 k-point for the optics, 44 empty bands, spin-polarised): 80 s on 16 vCPUs (AMD EPYC).", "Together these used 55 vCPU-minutes."]}}